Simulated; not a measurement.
{"formula": "BaMg2Au2Ga2", "space_group": "R-3m", "property": "Bader charges", "method": {"name": "r²SCAN, with Bader's analysis of the density", "program": "our DFT code", "known_error": "In our tests on over 100 crystals, our DFT code's and VASP's mean charges of an element differed by 0.01 e in the median, and by about 0.3 e at most, in perchlorates, where our DFT code's match a calculation with all the electrons."}, "notes": ["A Bader charge is not an oxidation state: in a salt it's usually smaller, and in an alloy it also counts how the atoms share the space.", "Our own script averages the atoms' charges, and gives any maximum of the density on a bond between two like atoms of a non-metal or metalloid to those atoms.", "Electrons between the atoms, as in an electride, count as an atom's unless the density has a maximum there.", "The values leave out spin–orbit coupling."], "structure": {"cell": {"a": 4.491, "c": 27.927}, "sites": [["Ba", "3a", 0, 0, 0], ["Mg", "6c", 0, 0, 0.1357], ["Au", "6c", 0, 0, 0.2362], ["Ga", "6c", 0, 0, 0.4196]], "relaxed_in": "r²SCAN", "starting_structure": "a calculated one from the Alexandria database"}, "values": {"mean_charges_e": {"Ba": 1.26, "Mg": 1.55, "Au": -2.01, "Ga": -0.17}, "mean_basin_volumes_Å3": {"Ba": 29.6, "Mg": 6.8, "Au": 36.2, "Ga": 23.5}}, "ground_state": {"method": "r²SCAN", "program": "our DFT code", "energy_above_hull_meV_per_atom": 29, "magnetic_order": "none"}, "run_times": {"this_property": ["Our DFT code, r²SCAN single point with Bader charges (7 atoms, 722 k-points): 18 s on 4 vCPUs (AMD EPYC)."]}}